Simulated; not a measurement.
{"material": "amorphous SiO₂/largely crystalline HfO₂ with an oxide layer of 75% U and 25% B", "family": "dipole layers between amorphous silica and largely crystalline hafnia", "design": {"dopant": "U", "codopant": "B", "share": 25}, "added_cations_1e14_per_cm2": {"B": 1.81, "U": 5.44}, "method": "Learned potentials made this structure. NEP89 quenched the two films, and PET-MAD relaxed them, and then, with every mass set to 25 u, melted the middle of the stack at 5000 K, held it at 3200 K for 4.5 ps, cooled it to 1400 K in 9 ps and then to 100 K, and relaxed it. r²SCAN at 500 eV (PAW, Γ point, dipole correction) then relaxed it for up to 12 steps, towards 0.12 eV/Å. Atoms tagged 0 stayed where the potentials put them, and those tagged 2 moved as one body. The undoped stacks' and crystalline oxides' values were calculated beforehand in the DFT code, with the same PAW files. A threshold shift is the vacuum step of a blank, which is the same stack with a layer of HfO₂, less this stack's.", "check_against_measurements": "This method missed its check: for six elements, differences between mean shifts were 0.32 V off, where 0.25 was allowed and predicting no change gives 0.44. That supports a large change's direction, and not its size. The other quantities are unchecked. No measured shift was compared for B. No measured shift was compared for U.", "limits": "There is no silicon channel, gate metal or fixed charge, and the layer was put at the interface by hand. The potentials have no explicit long-range electrostatics. PET-MAD's energies favour large dipoles more than r²SCAN's do, so it probably exaggerates differences between layers. The slab's free faces can set its gap. The melt's height is fixed by an assumed volume for each oxide, which the added thickness mostly repeats.", "note": "This is one small glass. Its step scatters from glass to glass by 0.6 to 1.2 V, depending on the layer, so only the mean of many is a prediction. A state's shares are as the DFT code divides it among the atoms, and another division would give other shares.", "zero_of_the_shifts": "The blank only adds HfO₂ to HfO₂, which should shift nothing, yet its vacuum step lies 0.26 ± 0.05 V from that of the stack with no layer, for an unknown cause. So the zero of these shifts is unsure by about that much, and those from the blank were mostly more negative than the measured ones.", "threshold_shift_of_all_cells_V": {"mean": -0.336, "standard_error": 0.064, "cells": 117, "mean_from_the_stack_with_no_layer": -0.076}, "r2SCAN": {"vacuum_step_hafnia_less_silica_eV": -1.625, "slab_gap_eV": 1.357, "highest_filled_state_shares": {"Si": 0.0, "O": 0.94, "Hf": 0.05, "U": 0.01, "B": 0.0}, "lowest_empty_state_shares": {"Si": 0.0, "O": 0.09, "Hf": 0.0, "U": 0.91, "B": 0.0}, "threshold_shift_V": 0.152, "largest_force_left_eV_per_angstrom": 0.316, "dopants": {"B": {"effective_coordination_number": 2.98, "oxygen_bond_angstrom": 1.368, "share_of_its_oxygens_on_Si": 0.33, "share_of_its_oxygens_on_Hf": 0.17}, "U": {"effective_coordination_number": 4.57, "oxygen_bond_angstrom": 2.022, "share_of_its_oxygens_on_Si": 0.25, "share_of_its_oxygens_on_Hf": 0.43}}, "Si_O_Si_bridges": 41, "oxygens_on_one_Si": 15, "O_O_bonds": 0}, "structure_from_the_learned_potentials": {"cell_angstrom": [10.5, 10.5, 30.0], "elements": "Si Si O O O O O Si O O Si O O O Si O O O Si O O Si Si O O O O Si O O O O Si O Si O Si O Si O O O O O Si O Si Si Si O O Si Si O O O O O O Si O O O O O Si O Si Si O Si O O O O Hf O Hf Hf Hf O O O O O O Hf Hf Hf O O O Hf Hf Hf O O O O O Hf O O O O Hf Hf O O Hf O Hf O O O Hf Hf O O O Hf Hf O O Hf O Hf Hf O Hf O Hf O O O O O O O O O O O O U O O U O O O O U O O O O B O O U U O U O O O O O B O O O", "tags": "00011101010000001100100100011011000111101101111110000000010110110001011022212212211211211212211211212222111122221212121212111122212211111111222211111111111111111111111111111", "positions_angstrom": [[7.484, 8.54, 6.163], [7.099, 0.85, 6.151], [1.597, 6.34, 5.82], [9.544, 4.44, 17.909], [2.177, 5.265, 12.965], [8.046, 4.479, 11.867], [4.735, 9.194, 8.829], [1.721, 8.992, 11.504], [6.748, 2.186, 5.285], [0.107, 8.888, 11.346], [2.865, 2.581, 6.288], [6.34, 3.605, 7.395], [8.898, 7.745, 6.209], [1.711, 3.65, 5.851], [1.023, 4.974, 6.462], [5.766, 0.5, 7.051], [7.337, 2.294, 11.376], [5.741, 3.934, 11.967], [5.43, 6.338, 5.926], [4.28, 2.982, 5.648], [0.772, 4.461, 15.17], [6.027, 9.98, 8.301], [9.657, 0.68, 7.981], [10.483, 3.352, 11.22], [5.428, 6.012, 7.541], [2.886, 7.628, 7.777], [1.308, 4.886, 8.064], [0.847, 5.493, 13.922], [1.697, 6.122, 10.344], [9.919, 5.189, 6.27], [6.832, 0.248, 9.457], [2.388, 7.698, 12.32], [6.574, 5.019, 8.178], [10.076, 2.051, 8.776], [5.82, 3.424, 5.854], [1.914, 2.017, 10.103], [7.734, 9.246, 19.658], [5.128, 9.017, 11.905], [2.602, 6.191, 11.696], [6.456, 7.503, 5.496], [4.493, 1.34, 9.993], [9.768, 5.44, 10.098], [7.07, 8.876, 7.711], [8.078, 9.978, 11.539], [4.968, 4.685, 10.761], [6.219, 4.976, 9.738], [9.608, 4.664, 11.519], [9.274, 10.195, 17.366], [9.518, 10.02, 10.802], [3.097, 2.569, 7.887], [2.08, 8.963, 5.691], [1.762, 10.338, 6.522], [2.645, 7.499, 6.172], [8.332, 1.097, 7.171], [2.472, 10.2, 7.965], [7.482, 9.965, 5.351], [10.321, 6.966, 8.221], [2.396, 8.79, 10.064], [4.007, 6.961, 5.483], [0.568, 5.858, 9.2], [2.469, 10.156, 12.308], [2.395, 1.121, 5.767], [9.468, 10.029, 9.143], [3.817, 3.841, 10.028], [0.201, 0.15, 6.851], [9.241, 6.435, 7.1], [7.943, 5.784, 7.791], [0.322, 2.1, 10.27], [3.154, 8.936, 8.699], [7.987, 0.154, 16.444], [3.361, 2.375, 9.483], [5.884, 4.93, 5.198], [5.581, 4.167, 22.785], [5.584, 7.668, 22.778], [8.109, 0.674, 22.979], [2.776, 5.9, 19.481], [8.106, 7.672, 22.976], [4.325, 0.667, 24.362], [5.542, 0.812, 20.588], [9.575, 4.17, 24.374], [2.855, 7.664, 22.969], [9.308, 9.337, 20.443], [4.222, 5.774, 20.911], [0.334, 0.68, 22.781], [9.506, 6.03, 20.149], [1.35, 7.744, 19.063], [4.326, 4.165, 24.368], [6.112, 1.001, 17.232], [0.889, 4.076, 17.118], [5.615, 2.419, 24.742], [2.872, 9.59, 14.838], [0.33, 4.168, 22.791], [9.575, 7.67, 24.363], [2.903, 9.419, 19.577], [0.031, 4.094, 20.739], [3.175, 2.413, 24.797], [1.573, 0.663, 19.309], [7.329, 6.344, 16.828], [0.366, 9.422, 24.725], [6.704, 5.843, 21.225], [1.743, 9.418, 23.258], [0.333, 7.666, 22.78], [2.859, 0.67, 22.972], [3.176, 9.415, 24.783], [6.73, 2.443, 21.189], [0.196, 7.754, 20.704], [2.802, 2.376, 19.542], [2.176, 2.587, 17.501], [8.425, 5.925, 24.796], [9.578, 0.671, 24.366], [5.586, 0.678, 22.783], [1.739, 2.418, 23.271], [10.022, 6.969, 17.122], [5.614, 9.418, 24.73], [3.92, 7.58, 19.195], [6.991, 5.92, 23.268], [5.51, 4.034, 17.425], [8.106, 4.171, 22.988], [1.43, 2.438, 21.141], [3.176, 5.92, 24.794], [5.577, 4.097, 20.646], [6.994, 9.422, 23.266], [5.767, 9.199, 17.018], [6.375, 2.729, 16.285], [5.398, 7.508, 20.716], [1.402, 4.131, 19.315], [4.324, 7.665, 24.358], [1.738, 5.915, 23.27], [8.428, 9.421, 24.794], [10.418, 0.787, 20.419], [0.365, 5.922, 24.742], [6.991, 2.421, 23.273], [1.447, 6.024, 21.117], [3.113, 7.264, 15.954], [3.988, 0.624, 19.185], [1.456, 9.338, 21.122], [4.204, 2.502, 20.964], [5.706, 2.341, 18.693], [8.588, 8.876, 18.127], [4.389, 9.384, 20.926], [8.427, 2.42, 24.802], [5.614, 5.919, 24.734], [0.367, 2.417, 24.745], [2.855, 4.166, 22.985], [4.115, 9.288, 13.464], [6.884, 0.078, 19.085], [2.664, 9.439, 17.463], [8.342, 6.078, 18.391], [5.121, 7.36, 14.816], [5.9, 9.788, 14.461], [1.93, 5.711, 17.468], [6.699, 4.778, 18.873], [6.139, 0.563, 11.28], [7.028, 7.715, 19.425], [0.147, 9.704, 16.57], [10.306, 0.878, 11.169], [10.147, 5.425, 12.84], [4.345, 6.631, 15.679], [6.88, 9.429, 21.155], [8.198, 7.996, 14.632], [6.924, 8.523, 15.744], [2.224, 0.59, 16.444], [3.991, 4.232, 18.929], [1.255, 7.586, 16.59], [4.662, 5.473, 16.287], [9.454, 2.523, 20.541], [9.641, 0.757, 18.513], [0.83, 6.969, 14.648], [4.168, 5.985, 11.331], [7.058, 3.56, 11.757], [4.208, 0.98, 16.419], [5.124, 0.946, 12.769], [1.302, 1.609, 15.274]]}, "structure_after_r2SCAN": {"cell_angstrom": [10.5, 10.5, 30.0], "elements": "Si Si O O O O O Si O O Si O O O Si O O O Si O O Si Si O O O O Si O O O O Si O Si O Si O Si O O O O O Si O Si Si Si O O Si Si O O O O O O Si O O O O O Si O Si Si O Si O O O O Hf O Hf Hf Hf O O O O O O Hf Hf Hf O O O Hf Hf Hf O O O O O Hf O O O O Hf Hf O O Hf O Hf O O O Hf Hf O O O Hf Hf O O Hf O Hf Hf O Hf O Hf O O O O O O O O O O O O U O O U O O O O U O O O O B O O U U O U O O O O O B O O O", "tags": "00011101010000001100100100011011000111101101111110000000010110110001011022212212211211211212211211212222111122221212121212111122212211111111222211111111111111111111111111111", "positions_angstrom": [[7.484, 8.54, 6.163], [7.099, 0.85, 6.151], [1.597, 6.34, 5.82], [9.766, 4.083, 17.677], [2.235, 5.198, 12.837], [8.036, 4.45, 11.836], [4.735, 9.194, 8.829], [1.658, 8.95, 11.472], [6.748, 2.186, 5.285], [0.054, 8.842, 11.31], [2.865, 2.581, 6.288], [6.34, 3.605, 7.395], [8.898, 7.745, 6.209], [1.711, 3.65, 5.851], [1.023, 4.974, 6.462], [5.766, 0.5, 7.051], [7.262, 2.251, 11.52], [5.715, 3.976, 11.987], [5.43, 6.338, 5.926], [4.28, 2.982, 5.648], [1.02, 4.248, 15.046], [6.027, 9.98, 8.301], [9.657, 0.68, 7.981], [10.455, 3.304, 11.212], [5.428, 6.012, 7.541], [2.886, 7.628, 7.777], [1.308, 4.886, 8.064], [0.949, 5.34, 13.852], [1.717, 6.164, 10.296], [9.919, 5.189, 6.27], [6.8, 0.277, 9.459], [2.36, 7.69, 12.303], [6.574, 5.019, 8.178], [10.076, 2.051, 8.776], [5.82, 3.424, 5.854], [1.913, 2.007, 10.11], [7.895, 8.795, 19.536], [4.998, 9.146, 11.847], [2.63, 6.208, 11.631], [6.456, 7.503, 5.496], [4.478, 1.348, 10.023], [9.798, 5.436, 10.123], [7.07, 8.876, 7.711], [8.035, 9.964, 11.512], [4.972, 4.707, 10.749], [6.228, 4.954, 9.735], [9.603, 4.624, 11.515], [9.377, 9.824, 17.293], [9.48, 9.997, 10.778], [3.097, 2.569, 7.887], [2.08, 8.963, 5.691], [1.762, 10.338, 6.522], [2.645, 7.499, 6.172], [8.332, 1.097, 7.171], [2.472, 10.2, 7.965], [7.482, 9.965, 5.351], [10.321, 6.966, 8.221], [2.391, 8.806, 10.064], [4.007, 6.961, 5.483], [0.57, 5.858, 9.188], [2.364, 10.155, 12.289], [2.395, 1.121, 5.767], [9.442, 10.022, 9.127], [3.815, 3.844, 10.044], [0.201, 0.15, 6.851], [9.241, 6.435, 7.1], [7.943, 5.784, 7.791], [0.319, 2.068, 10.263], [3.154, 8.936, 8.699], [8.082, -0.214, 16.368], [3.349, 2.387, 9.482], [5.884, 4.93, 5.198], [5.752, 3.728, 22.67], [5.754, 7.228, 22.663], [8.279, 0.234, 22.864], [2.939, 5.498, 19.4], [8.276, 7.233, 22.861], [4.495, 0.228, 24.247], [5.717, 0.374, 20.509], [9.745, 3.73, 24.259], [3.025, 7.225, 22.854], [9.458, 8.853, 20.318], [4.379, 5.393, 20.851], [0.505, 0.241, 22.665], [9.681, 5.586, 19.977], [1.564, 7.292, 19.03], [4.497, 3.726, 24.252], [6.156, 0.512, 17.2], [1.132, 3.605, 16.921], [5.785, 1.98, 24.627], [2.585, 9.599, 14.798], [0.501, 3.728, 22.676], [9.745, 7.231, 24.248], [3.08, 8.954, 19.481], [0.224, 3.667, 20.612], [3.346, 1.974, 24.681], [1.733, 0.353, 18.992], [7.625, 6.039, 16.63], [0.537, 8.983, 24.61], [6.888, 5.388, 21.082], [1.914, 8.979, 23.142], [0.503, 7.227, 22.665], [3.029, 0.231, 22.856], [3.346, 8.976, 24.668], [6.911, 2.01, 21.064], [0.336, 7.319, 20.605], [3.066, 2.019, 19.465], [2.842, 2.371, 17.328], [8.596, 5.486, 24.68], [9.749, 0.232, 24.25], [5.756, 0.238, 22.668], [1.91, 1.978, 23.155], [10.276, 6.612, 17.072], [5.785, 8.979, 24.614], [4.111, 7.156, 19.08], [7.161, 5.481, 23.152], [5.515, 3.548, 17.318], [8.277, 3.731, 22.873], [1.632, 1.986, 21.0], [3.347, 5.481, 24.678], [5.787, 3.686, 20.54], [7.164, 8.983, 23.151], [5.906, 8.764, 16.936], [6.271, 2.182, 16.158], [5.576, 7.075, 20.605], [1.562, 3.648, 19.125], [4.494, 7.226, 24.242], [1.909, 5.475, 23.155], [8.598, 8.982, 24.679], [10.625, 0.375, 20.309], [0.536, 5.483, 24.626], [7.161, 1.982, 23.157], [1.582, 5.545, 21.003], [3.333, 6.891, 15.615], [4.152, 0.17, 19.068], [1.574, 8.994, 20.962], [4.395, 2.053, 20.906], [5.802, 1.898, 18.631], [8.709, 8.459, 17.983], [4.533, 8.942, 20.836], [8.598, 1.981, 24.686], [5.785, 5.48, 24.619], [0.537, 1.978, 24.629], [3.026, 3.727, 22.87], [3.972, 9.434, 13.464], [7.021, -0.366, 18.994], [2.739, 8.922, 17.382], [8.547, 5.673, 18.205], [5.52, 6.835, 14.833], [5.691, 9.529, 14.443], [2.172, 5.349, 17.356], [6.88, 4.354, 18.604], [6.089, 0.545, 11.305], [7.204, 7.264, 19.309], [0.287, 9.365, 16.557], [10.303, 0.834, 11.152], [10.168, 5.298, 12.87], [4.56, 6.207, 15.574], [7.038, 8.975, 21.036], [8.253, 7.837, 14.366], [7.042, 8.176, 15.597], [2.241, 0.364, 16.647], [4.195, 3.848, 18.963], [1.525, 7.244, 16.536], [4.778, 5.047, 16.234], [9.65, 2.091, 20.493], [9.705, 0.319, 18.507], [0.91, 6.79, 14.621], [4.197, 6.045, 11.262], [7.02, 3.562, 11.8], [4.182, 0.41, 16.364], [5.03, 0.95, 12.811], [0.825, 1.577, 16.124]]}, "run_times": ["melt and quench of 2 cells with the learned potential PET-MAD, 64 runs (173 atoms): 2,401 to 6,276 s each on 4 vCPUs (AMD EPYC, Intel Xeon).", "r²SCAN relaxation, 126 runs (173 atoms): 574 to 7,458 s each on 16 vCPUs (AMD EPYC, Intel Xeon).", "HSE06 single point, 4 runs (173 atoms): 693 to 2,666 s each on 16 vCPUs (AMD EPYC, Intel Xeon)."]}